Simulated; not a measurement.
{"property": "migration barrier, by several methods", "host": "GeO2", "host_structure": "rutile", "defect": "interstitial Al", "charge": 3, "unpaired_electrons": 0, "definition": "The highest point of the lowest path that was found on which the guest can travel without end in at least one direction, counted from the defect's lowest form (a form is a relaxed local minimum), at a fixed charge and spin. As for diffusion in equilibrium, the path needn't pass through that form, though a guest that starts there has to get out of it first. The guest may take a host atom's site while that atom stays beside it (within 3.3 Å for the lowest form, unless the path has a lower one, and about 4.7 Å on the way, or 0.3 Å more in the larger cell). It leaves out the energy to form the defect, and any trapping at others. That path is r²SCAN's, for travel along [0 0 1]. A rough first look in r²SCAN tried the charges +3 and +1. This one was taken as the lowest of those over part of the gap. It needn't be the stable one at a given Fermi level.", "in_every_method": "The structures are r²SCAN's, in fixed supercells on the host's r²SCAN lattice, and the other methods' values are at those. A method shares the doubts of those that it builds on. There is no zero-point, thermal or spin–orbit term, and the two functionals have no added dispersion term. The values are for supercells with no spin polarisation, and a state with opposite moments on two parts of the defect can be lower. A charged cell has a uniform background, and no correction, which would nearly cancel in a barrier.", "check_against_measurements": "The only measured barriers of interstitials in oxides were of H, Li and He in TiO₂, SnO₂ and In₂O₃. The methods agreed far better with each other than with those. The search can miss a lower form or path, which no later method would mend, and a measured barrier can include trapping or be along a harder direction.", "methods": [{"method": "r²SCAN", "program": "dft", "how": "Plane-wave PAW DFT, on the host's r²SCAN lattice, with the supercell fixed and all atoms free. Forms were relaxed from many starts and joined by climbing-image elastic bands, in r²SCAN at 420 eV, in 96 sites with one mean-value k-point. The search then went on from its low forms and hops in 288 sites with one mean-value k-point. In all it took 60 relaxations and 44 bands in r²SCAN. r²SCAN's barrier is from single points on the deciding structures, at 520 eV with 2×2×2 k-points. Those runs were made earlier, and aren't among the times below.", "known_error": "It missed 5 measured barriers in oxides by 0.42 eV on average (at worst 1.16 too low).", "barrier_eV": 0.55}, {"method": "HSE06", "program": "dft", "how": "r²SCAN's value, plus the change from r²SCAN to HSE06 in self-consistent single points, in 96 sites at 520 eV with one mean-value k-point.", "known_error": "It missed 5 measured barriers in oxides by 0.44 eV on average (at worst 1.17 too low).", "barrier_eV": 0.53}, {"method": "RPA+ on r²SCAN's orbitals", "program": "dft", "how": "r²SCAN's value, plus the change from r²SCAN to exact exchange with random-phase correlation and a local short-range correction, evaluated once on r²SCAN's orbitals. That is for the whole cell of 96 sites at 500 eV, without the cores' correlation, at the one k-point (½, ½, 0).", "known_error": "It missed 5 measured barriers in oxides by 0.47 eV on average (at worst 1.16 too low). Another k-point moved its change by up to 0.24 eV in a test with a small gap, and by 0.03 or less in four others.", "barrier_eV": 0.54, "each_run_with_its_scf": ["27.7 minutes on 32 vCPUs, with 27 GiB", "26.5 minutes on 32 vCPUs, with 27 GiB"]}, {"method": "RPA+ on HSE06's orbitals", "program": "dft", "how": "HSE06's value, plus the change from HSE06 to exact exchange with random-phase correlation and a local short-range correction, evaluated once on HSE06's orbitals. That is for the whole cell of 96 sites at 500 eV, without the cores' correlation, at the one k-point (½, ½, 0).", "known_error": "It missed 5 measured barriers in oxides by 0.47 eV on average (at worst 1.16 too low). Other k-points moved its change by up to 0.05 eV in five hops in Si and Ge.", "barrier_eV": 0.54, "each_run_with_its_scf": ["33.3 minutes on 32 vCPUs, with 39 GiB", "32.8 minutes on 32 vCPUs, with 39 GiB"]}, {"method": "CCSD(T) embedded in RPA+", "program": "dft", "how": "The value in RPA+ on HSE06's orbitals, plus the change when coupled cluster with singles, doubles and perturbative triples replaces it for 48 electrons on and around 1 Al and 6 O, in the same cell and at the same k-point. It keeps about 8 to 11 virtual natural orbitals for each occupied one, with an MP2 correction for more. The rest of the crystal stays in RPA+.", "known_error": "It missed 5 measured barriers in oxides by 0.46 eV on average (at worst 1.13 too low). A larger region or more virtual orbitals moved it by up to 0.03 eV in five simple closed-shell hops.", "barrier_eV": 0.52, "each_run_with_its_scf_and_rpa": ["64.3 minutes on 32 vCPUs, with 39 GiB", "66.7 minutes on 32 vCPUs, with 39 GiB"]}], "warnings_in_those_runs": {"correlation_precision": "With these settings, the correlated method runs partly below double precision."}, "structures": {"about": "r²SCAN's places in the smaller cell, in Å, of the atoms near the change, at the minimum and then at the saddle, where like atoms are paired by nearness. The saddle needn't lie beside the minimum, so the arrows needn't show a single hop, and an atom's periodic image may be nearer to the guest than the place that is shown. A star marks CCSD(T)'s region.", "unit_cell_ang": [[4.41, 0.0, 0.0], [0.0, 4.41, 0.0], [0.0, 0.0, 2.87]], "supercell_ang": [[0.0, 8.821, 5.74], [8.821, 0.0, -5.74], [0.0, 8.821, -5.74]], "atoms": ["Al* 0.00 0.00 0.00 → 0.00 0.00 0.72", "O* 0.92 -1.49 0.00 → 0.84 -1.39 0.05", "O* -1.25 -0.73 1.29 → -1.38 -0.84 1.38", "O* -0.92 1.49 0.00 → -0.84 1.38 0.05", "O* 1.25 0.73 1.29 → 1.38 0.83 1.38", "O* -1.25 -0.73 -1.29 → -1.35 -0.81 -1.35", "O* 1.25 0.73 -1.29 → 1.35 0.81 -1.35", "Ge -2.54 -0.02 0.00 → -2.51 -0.04 -0.05", "Ge 2.54 0.02 0.00 → 2.51 0.03 -0.05", "O 0.85 -1.38 2.83 → 0.81 -1.36 2.78", "O -0.85 1.38 2.83 → -0.81 1.35 2.78", "Ge 0.03 -2.38 1.47 → 0.03 -2.52 1.48", "Ge -0.03 2.38 1.47 → -0.03 2.51 1.48", "Ge -0.03 2.38 -1.47 → 0.02 2.25 -1.46", "Ge 0.03 -2.38 -1.47 → -0.02 -2.26 -1.46", "Ge -2.18 0.02 2.87 → -2.26 0.02 2.89", "Ge 2.18 -0.02 2.87 → 2.25 -0.02 2.89", "O -0.87 -3.09 0.00 → -0.86 -3.11 0.00", "O 0.87 3.09 0.00 → 0.86 3.10 0.00", "O -0.85 1.38 -2.83 → -0.83 1.34 -2.85", "O 0.85 -1.38 -2.83 → 0.83 -1.35 -2.85"]}, "run_times": ["r²SCAN single point, in the DFT code, 2 runs (97 atoms): 9 to 10 s each on 16 vCPUs (AMD EPYC).", "HSE06 single point, in the DFT code, 2 runs (97 atoms): 45 to 46 s each on 16 vCPUs (AMD EPYC).", "RPA+ single point on r²SCAN's orbitals, in the DFT code, 2 runs (97 atoms): 1,590 to 1,665 s each on 32 vCPUs (AMD EPYC).", "RPA+ single point on HSE06's orbitals, in the DFT code, 2 runs (97 atoms): 1,967 to 1,999 s each on 32 vCPUs (AMD EPYC).", "CCSD(T) within RPA+ single point on HSE06's orbitals, in the DFT code, 2 runs (97 atoms): 3,858 to 4,006 s each on 32 vCPUs (AMD EPYC)."]}